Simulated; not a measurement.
{"formula": "K2Mn2(SO4)3", "space_group": "P2_13", "property": "effective masses", "method": {"name": "r²SCAN+U without spin–orbit coupling or phonons, as the bare bands' conductivity masses, averaged over each edge's carriers at 300 K", "program": "The DFT code and BoltzTraP2 26.3.1"}, "notes": ["The distance to the next band is the least at one k-point, among the states within 0.1 eV of the edge.", "The masses are averaged over magnetic domains.", "The moments are held in their order, which a real crystal may have lost at 300 K. Another order, even of nearly the same energy, can halve or double a heavy mass.", "These masses can depend strongly on the U, and with the same U two codes differed by a quarter in one of our tests. Real carriers in such a crystal may hop as small polarons, which are left out.", "The remaining notes are on the crystal's structure and ground state.", "In our tests on oxides of divalent Mn or Ni, the gap in r²SCAN with a U was mostly too narrow, by up to 1.8 eV.", "r²SCAN+U can choose the wrong magnetic order, or give one to a crystal that really has none."], "caution": "Some of these results are doubtful; see the notes after them.", "values": {"electron_mass_mₑ": 0.55, "electron_density_of_states_mass_mₑ": 0.54, "effective_density_of_conduction_states_at_300_K_per_cm3": 1e+19, "conduction_bottom_at": "Γ", "distance_to_the_next_conduction_band_of_its_spin_eV": 0.29, "hole_mass_mₑ": 39, "hole_density_of_states_mass_mₑ": 15, "effective_density_of_valence_states_at_300_K_per_cm3": 1.5e+21, "valence_top_at": "Γ", "distance_to_the_next_valence_band_of_its_spin_eV": 0.0}, "structure": {"cell": {"a": 10.145}, "sites": [["K", "4a", 0.0519, 0.0519, 0.0519], ["K", "4a", 0.8155, 0.8155, 0.8155], ["Mn", "4a", 0.333, 0.333, 0.333], ["Mn", "4a", 0.5912, 0.5912, 0.5912], ["S", "12b", 0.0152, 0.2225, 0.3761], ["O", "12b", -0.0008, 0.0854, 0.3276], ["O", "12b", 0.0031, 0.0639, 0.7434], ["O", "12b", 0.0348, 0.8147, 0.2247], ["O", "12b", 0.0926, 0.8455, 0.7486]], "relaxed_in": "r²SCAN+U (U = 1.7 eV on Mn)", "starting_structure": "a measured one from the Crystallography Open Database"}, "ground_state": {"method": "r²SCAN+U", "program": "dft", "energy_above_hull_meV_per_atom": 0, "magnetic_order": "antiferromagnetic", "kind_of_order_is_decided_in_this_method": false}, "notes_on_the_results": {"notes": ["The remaining notes are on the crystal's structure and ground state.", "The magnetic order is undecided, since the lowest states are too close to rank with confidence."], "on_the_method": {"known_error": "We have no test on magnets or on bands as narrow as its holes', whose masses depend strongly on the functional and the U, and whose real carriers often hop as small polarons."}}, "run_times": {"this_property": ["r²SCAN+U single point with band energies, 8 runs (76 atoms, 54 k-points, spin-polarised): from 3.9 min (bands at 20 k-points) to 25 min (bands at 160 k-points) on 16 vCPUs, summing to 1.9 h.", "BoltzTraP2, band interpolation and Boltzmann transport (76 atoms, 30 bands, 251 irreducible k-points): 5 s on 4 vCPUs (AMD EPYC).", "Together these used 31 vCPU-hours."]}}